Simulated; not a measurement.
{"property": "migration barrier of a dopant or an impurity", "host": "WSe2", "host_structure": "bulk 2H", "guest": "Zn", "defect": "interstitial Zn", "charge": 2, "unpaired_electrons": 0, "choice_of_charge": "A rough first look in r²SCAN tried the charges +2 and 0. This one was taken as the lowest of those over part of the gap. It needn't be the stable one at a given Fermi level.", "definition": "The highest point of the lowest path that was found on which the guest can travel without end in at least one direction, counted from the defect's lowest form (a form is a relaxed local minimum), at a fixed charge and spin. As for diffusion in equilibrium, the path needn't pass through that form, though a guest that starts there has to get out of it first. The guest may take a host atom's site while that atom stays beside it (within 3.3 Å for the lowest form, unless the path has a lower one, and about 4.7 Å on the way, or 0.3 Å more in the larger cell). It leaves out the energy to form the defect, and any trapping at others.", "method": "Plane-wave PAW DFT in our DFT code, on the host's measured lattice (Schutte et al., 1987, doi:10.1016/0022-4596(87)90057-0), with the supercell fixed and all atoms free, but for one far atom in each layer, whose two coordinates along the layer were fixed to keep the layers in register. Forms were relaxed from many starts and joined by climbing-image elastic bands, in r²SCAN at 420 eV, in 72 sites with one mean-value k-point. The search then went on from its low forms and hops in 192 sites with one mean-value k-point. In all it took 66 relaxations and 24 bands in r²SCAN. r²SCAN's barrier is from single points on the deciding structures, at 520 eV with 2×2×2 k-points. HSE06's adds to each of those the change from r²SCAN to HSE06 in the 72-site cell, where both relaxed the forms and the bands. HSE06 had no search of its own. The barrier has no spin polarisation. Single points at 420 eV, with the searches' k-points, then tested the lowest form and the highest saddle against r²SCAN's triplet and, if that lay under 2.5 eV above, against a start with opposite spins. Warnings about magnetism can come from those. A charged cell has a uniform background, and no correction, which would nearly cancel in a barrier. There is no zero-point, thermal, spin–orbit or added dispersion term.", "known_errors": "Against measured barriers of interstitials, r²SCAN missed 13 in covalent semiconductors, mostly silicon, by 0.11 eV on average (at worst 0.75 too low); 5 of H, Li and He in TiO₂, SnO₂ and In₂O₃ by 0.42 eV on average (at worst 1.15 too low); and 10 loosely measured ones, most in nitrides, by 0.43 eV on average (at worst 1.15 too low). HSE06 did about as well. None was of a halogen or in HfO₂, ZrO₂ or Al₂O₃, and a measured barrier can include trapping or be along a harder direction. The search can miss a lower form or path. A second one, with other random starts and twice the effort, moved 3 of 97 barriers by over 0.1 eV. VASP, on the same structures, came within 0.02 eV of 18 r²SCAN barriers of closed-shell defects in hosts with a gap, on average, and 0.11 at worst.", "migration_barrier_eV": {"r2SCAN": 0.55, "HSE06": 0.5}, "r2SCAN_barrier_is_for_travel": "within the (0 0 1) plane", "directions": {"about": "These are r²SCAN's as relaxed, and those by extent count from form A. Directions and planes are in the conventional cell, and stand for their equivalents, which together may span more dimensions than one path does. All but the lowest had a lighter search, and so are upper bounds.", "r2SCAN_barriers_by_extent_of_travel_eV": {"within the (0 0 1) plane": 0.56}}, "path": {"about": "Structures and energies here are r²SCAN's as relaxed, before the final single points, and energies count from form A. A letter stands for all of a form's copies by symmetry, and a hop may be taken either way. Up to five of the lowest forms are listed, with those on the path. Other atoms than those named may lie well off their sites.", "forms": {"A": {"r2SCAN_energy_eV": 0.0, "is": "Zn between the sites. Nearest to the guest are 6 Se at 2.52 to 2.53 Å."}, "B": {"r2SCAN_energy_eV": 0.22, "is": "Zn between the sites. Nearest to the guest are 4 Se at 2.26 to 2.37 Å and 1 W at 2.82 Å."}}, "hops": [{"hop": 1, "between": ["B", "A"], "largest_moves": "Zn by 1.9 Å", "r2SCAN_energies_along_it_eV": [0.22, 0.36, 0.56, 0.25, 0.0], "is_the_highest": true}], "a_sequence_of_hops_that_repeats": [1, 1], "at_the_highest_saddle": "Nearest to the guest are 3 Se at 2.25 to 2.31 Å."}, "r2SCAN_as_relaxed_by_sites_in_the_supercell_eV": {"72": 0.56, "192": 0.56, "72, for the larger cell's form and saddle": 0.56}, "structures": {"about": "The cells are the host's measured ones. The atoms are those within 4.5 Å of the guest, in Å from it, as r²SCAN relaxed them. The saddle needn't lie beside the lowest form.", "space_group": "P6_3/mmc (194)", "conventional_cell_ang": [[3.282, 0.0, 0.0], [-1.641, 2.842, 0.0], [0.0, 0.0, 12.96]], "supercell_ang": [[13.128, 0.0, 0.0], [-6.564, 11.369, 0.0], [0.0, 0.0, 25.92]], "lowest_form": ["Zn 0.00 0.00 0.00", "Se 0.00 1.90 1.66", "Se 1.65 0.95 -1.65", "Se -1.65 0.95 -1.66", "Se 1.65 -0.96 1.65", "Se -1.65 -0.96 1.65", "Se 0.00 -1.91 -1.66", "W 1.66 0.95 3.31", "W -1.66 0.95 3.31", "W 0.00 1.91 -3.31", "W 1.66 -0.96 -3.31", "W -1.66 -0.96 -3.31", "W 0.00 -1.92 3.31", "Se 3.28 1.89 1.61", "Se -3.28 1.89 1.61", "Se -3.28 -1.89 -1.61", "Se 0.00 3.79 -1.61", "Se 3.28 -1.89 -1.61", "Se 0.00 -3.79 1.61"], "highest_saddle": ["Zn 0.00 0.00 0.00", "Se -0.76 -0.44 -2.07", "Se 1.07 -1.42 1.48", "Se -0.69 1.64 1.48", "Se -2.33 -1.34 1.39", "Se 0.90 2.40 -1.86", "Se 2.53 -0.42 -1.86", "W -0.68 -0.39 3.08", "Se 2.60 1.50 1.41", "Se -2.37 2.41 -1.86", "Se 0.91 -3.26 -1.86", "W -0.74 1.53 -3.58", "W 0.96 -1.40 -3.58", "W 0.99 2.47 3.11", "W 2.64 -0.38 3.11", "Se -4.02 -0.43 -1.85", "Se -2.38 -3.27 -1.85", "Se -0.69 -4.21 1.40", "Se -3.99 1.50 1.40"]}, "warnings_in_any_run_including_those_set_aside": {"cutoff_below_recommended": "The cutoff of 420 eV is below the recommended 500 eV.", "neb_end_point": "The first end point has a residual force of 0.0534 eV/Å, so the barrier from this end point is underestimated.", "lost_moment": "An atom or the cell lost its initial magnetic moment."}, "run_times": ["a first look at one charge, with several r²SCAN relaxations side by side, in our DFT code (73 atoms): 477 s on 16 vCPUs (AMD EPYC).", "a stretch of the search, which is many r²SCAN relaxations and elastic bands, in our DFT code (73 atoms): 4,782 s on 16 vCPUs (AMD EPYC).", "r²SCAN single point, in our DFT code, 2 runs (73 atoms): 28 to 31 s each on 16 vCPUs (AMD EPYC).", "a stretch of the search, which is many r²SCAN relaxations and elastic bands, in our DFT code (193 atoms): 3,057 s on 32 vCPUs (AMD EPYC).", "r²SCAN single point, at the higher cutoff and on the finer mesh, in our DFT code, 2 runs (193 atoms): 520 to 618 s each on 16 vCPUs (AMD EPYC).", "relaxations in r²SCAN and then in HSE06, in our DFT code (73 atoms): 135 s on 16 vCPUs (AMD EPYC).", "elastic bands in r²SCAN and then in HSE06, with their ends' relaxations, in our DFT code (73 atoms): 526 s on 16 vCPUs (AMD EPYC).", "HSE06 single point, in our DFT code (73 atoms): 132 s on 16 vCPUs (AMD EPYC).", "r²SCAN single points that test a closed shell against spin-polarised states, in our DFT code (193 atoms): 575 s on 32 vCPUs (AMD EPYC).", "r²SCAN and HSE06 single points that test a closed shell against spin-polarised states, in our DFT code, 2 runs (73 atoms): 711 to 776 s each on 16 vCPUs (AMD EPYC)."]}